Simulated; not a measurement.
{"formula": "Rb2U2NpS6", "space_group": "C2/m", "property": "electric field gradients and quadrupole couplings", "method": {"name": "r²SCAN+rVV10", "program": "dft", "known_error": "These runs use the DFT code's usual PAW data, as the ground state did."}, "notes": ["The gradients are for atoms at rest. Vzz is the tensor's principal value of largest size. A coupling is the size of eQVzz/h, for the isotope's tabulated quadrupole moment Q (Stone, IAEA, INDC(NDS)-0833, 2021). A site's number counts its element's sites in the structure's order.", "Spin–orbit coupling is left out, which can move the gradients at and beside U and Np. In our tests it moved some heavy elements' by next to nothing, and Bi's in Bi₂Se₃ by over half.", "The gradients are those of the magnetic state, whose order, uneven filling of the orbitals or slight distortion can give a site a gradient or an asymmetry that the structure's symmetry forbids. Where it makes a site's atoms differ, the largest is given. An NQR line leaves out the hyperfine field of that order, which would split it.", "The remaining notes are on the crystal's structure and ground state.", "A partly filled 5f shell has several states in r²SCAN, and a calculation can end in one that is up to 0.1 eV per atom above the lowest, with another gap and another ranking of the magnetic orders.", "The ground state's moments on uranium and neptunium are the spins alone, without the orbital moments that spin–orbit coupling brings. The real moments on uranium and neptunium, and their order, may be quite different, or they may vanish.", "r²SCAN puts the filled 5f levels of uranium and neptunium too high and the empty ones too low, which can close a gap, and then makes its magnetic order unreliable.", "r²SCAN+rVV10 can give a metal moments that are too large, or that the real one lacks, and can choose the wrong order."], "caution": "Some of these results are doubtful; see the notes after them.", "values": {"sites": {"Rb": {"Vzz_1e21_V_per_m2": -4.96, "asymmetry": 0.03, "Vzz_axis": "at 44° to its shortest bond (to S)", "isotope": "87Rb", "quadrupole_coupling_size_MHz": 16.0, "highest_NQR_line_MHz": 8.0}, "U": {"Vzz_1e21_V_per_m2": null}, "Np": {"Vzz_1e21_V_per_m2": null}, "S1": {"Vzz_1e21_V_per_m2": 0.52, "asymmetry": 0.88, "isotope": "33S", "quadrupole_coupling_size_MHz": 0.876, "highest_NQR_line_MHz": 0.491}, "S2": {"Vzz_1e21_V_per_m2": 0.84, "asymmetry": 0.85, "isotope": "33S", "quadrupole_coupling_size_MHz": 1.4, "highest_NQR_line_MHz": 0.78}}}, "structure": {"cell": {"a": 7.119, "b": 12.258, "c": 8.07, "beta": 107.02}, "sites": [["Rb", "4g", 0, 0.1662, 0], ["U", "4h", 0, 0.3344, 0.5], ["Np", "2c", 0, 0, 0.5], ["S", "4i", 0.2735, 0, 0.3103], ["S", "8j", 0.2285, 0.1702, 0.6901]], "relaxed_in": "r²SCAN+rVV10", "starting_structure": "a calculated one from the Alexandria database"}, "ground_state": {"method": "r²SCAN+rVV10", "program": "dft", "energy_above_hull_meV_per_atom": 8, "magnetic_order": "ferromagnetic", "kind_of_order_is_decided_in_this_method": false}, "notes_on_the_results": {"notes": ["In 10²¹ V/m², Vzz comes out as +15.7 (asymmetry 0.12) at U and +21.6 (asymmetry 0.07) at Np. That isn't given as a value, since the f shell may be partly filled, and this calculation can't be relied on for which of its orbitals are filled.", "At S1 and S2, a coarser mesh of k-points may change the gradient by up to a quarter, or by 0.04 × 10²¹ V/m² where it is small.", "Where the asymmetry is near 1, Vzz's sign and axis say little.", "The remaining notes are on the crystal's structure and ground state.", "The magnetic order is undecided, since the states that were compared may fill their orbitals differently.", "The ground state's bands, in r²SCAN+rVV10, touch or overlap only slightly, and that functional can close a real gap.", "We don't give the band gap with spin–orbit coupling, which is in doubt."]}, "run_times": {"this_property": ["r²SCAN+rVV10 single point with electric field gradients, 2 runs (11 atoms, 567 k-points, spin-polarised): 1.8 to 3.3 min each on 16 vCPUs (Intel Xeon).", "r²SCAN+rVV10 search for the lowest filling of the orbitals with electric field gradients (11 atoms, 567 k-points, spin-polarised): 7.6 min on 16 vCPUs (Intel Xeon).", "r²SCAN+rVV10 single point with electric field gradients on a coarser k-mesh as a check, 2 runs (11 atoms, 294 k-points, spin-polarised): 1.9 to 2.1 min each on 16 vCPUs (Intel Xeon).", "r²SCAN+rVV10 search for the lowest filling of the orbitals with electric field gradients on a coarser k-mesh as a check (11 atoms, 294 k-points, spin-polarised): 9.8 min on 16 vCPUs (Intel Xeon).", "Together these used 7.1 vCPU-hours."]}}